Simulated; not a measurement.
{"formula": "BaMg2P2", "space_group": "P-3m1", "property": "point defect", "of": {"defect": "Mg on Ba's site"}, "method": {"name": "DD-RSH-CAM supercell at one k-point, with the atoms held where r²SCAN+rVV10 left them after a search in PBEsol, and corrected for its size", "program": "VASP 6.6.1, with our DFT code for the band gap and the permittivities, and pydefect 0.10.1 for the correction", "known_error": "This sort of defect wasn't checked systematically, but donors' levels deeper than 0.1 eV were 0.4 eV from measured ones on average, and anion vacancies' 0.2 eV."}, "notes": ["Charges from +4 to −2 were calculated, in a supercell of 50 atoms whose images lie 10.7 Å apart. There, at one mean-value k-point, away from Γ, VASP relaxed 27 defect structures with PBEsol, and then, with r²SCAN+rVV10, the best at each charge that the defect held. A relaxation stops, often at its first step in the second functional, once it is predicted to gain under 4 meV more in the first or 8 meV in the second, and that gain is counted. One that runs out of steps may have up to 50 meV left. The size correction (after Kumagai and Oba) uses a static permittivity of 13.3 to 15.6 by axis.", "An electron that might trap itself beside it wasn't sought. This Mg has no valence electron left to give once the defect's charge is 0, so at +2 the further holes are on the host's atoms. Only the nearest neighbours are listed, so longer bonds may be left out.", "The remaining notes are on the crystal's structure and ground state.", "The gap in r²SCAN+rVV10 is typically 20 to 30% too narrow, by our tests."], "caution": "Some of these results are doubtful; see the notes after them.", "values": {"host_band_gap_eV": 1.99, "stable_charges": [3, 2, 0], "further_charges_may_be_stable": true, "transition_levels": [{"charges": "+3/+2", "above_valence_band_eV": 0.03, "below_conduction_band_eV": 1.95}, {"charges": "+2/0", "above_valence_band_eV": 0.29, "below_conduction_band_eV": 1.7}]}, "structure": {"cell": {"a": 4.354, "c": 7.581}, "sites": [["Ba", "1a", 0, 0, 0], ["Mg", "2d", "1/3", "2/3", 0.3772], ["P", "2d", "1/3", "2/3", 0.7231]], "relaxed_in": "r²SCAN+rVV10", "starting_structure": "a calculated one from the Materials Project"}, "ground_state": {"method": "r²SCAN+rVV10", "program": "our DFT code", "energy_above_hull_meV_per_atom": 0, "magnetic_order": "none"}, "notes_on_the_results": {"notes": ["VASP then ran DD-RSH-CAM on three of the defect's structures and on the perfect cell, with the atoms held. Those are the states that were stable in r²SCAN or might become so, and the hybrid hasn't tested any other charge. The valence-band top is the perfect cell's highest level, moved by r²SCAN's step from its k-point to the true top, and the gap of 2.0 eV is DD-RSH-CAM's by our DFT code. DD-RSH-CAM's share of exact exchange falls from 100% at short range to 14% at long range, which is the inverse of the crystal's electronic permittivity, and is half way between at 0.4 Å.", "As the Fermi level rises through the gap, the defect's charge goes from +3 to +2, then 0. (+3/+2) lies 0.03 eV above the valence-band top and 1.95 eV below the conduction-band bottom. (+2/0) lies 0.29 eV above the valence-band top and 1.70 eV below the conduction-band bottom. It takes more than one electron at once, and there the charge +1 lies at most 0.29 eV higher (which is what a free hole adds to the charge of 0), so the size of any negative U isn't known. No negative state was found to be stable in the gap.", "Counting from the valence-band top, the study from r²SCAN+rVV10's energies, in HSE06's gap of 1.8 eV, has (+2/0) at 0.07 eV. That puts (+2/0) 1.72 eV below HSE06's conduction-band bottom.", "At a charge of 0, it has 4 P at 2.75 to 3.36 Å and 5 Mg at 3.32 to 3.95 Å, where Ba had 6 P at 3.27 Å and 6 Mg at 3.81 Å (of which 1 Mg is now 4.28 Å away and 2 P are now 3.59 to 3.78 Å away), and lies 0.5 Å off the site. At a charge of +2, it has 5 P at 2.67 to 2.86 Å and 3 Mg at 3.30 to 3.40 Å, where Ba had 6 P at 3.27 Å and 6 Mg at 3.81 Å (of which 3 Mg are now 4.30 to 4.49 Å away and 1 P is now 4.04 Å away), and lies 0.7 Å off the site, and 2 P atoms have moved 1.1 to 1.2 Å towards the defect's site, and two P have formed a bond of 2.36 Å. At a charge of +3, with one unpaired electron and 73% of the atoms' spin on two P, it has 4 P at 2.60 to 2.68 Å and 3 Mg at 3.18 to 3.22 Å, where Ba had 6 P at 3.27 Å and 6 Mg at 3.81 Å (of which 3 Mg are now 4.62 to 4.75 Å away and 2 P are now 3.63 to 4.08 Å away), and lies 1.0 Å off the site, and one P atom has moved 2.0 Å towards the defect's site, and two P have formed a bond of 2.25 Å.", "That near the valence-band top, and at so high a charge, (+3/+2) and (+2/0) may not lie in the gap at all, given the error of the correction for the cell's size."]}, "run_times": {"this_property": ["Our DFT code, r²SCAN DFPT permittivity and Born charges with their ground state (5 atoms, 144 k-points, further k-points of its own for the field's response): 28 s on 4 vCPUs (AMD EPYC).", "Our DFT code, RPA@r²SCAN dielectric matrix at one q-point with its ground state (5 atoms, 4 k-points, 1,117 empty bands, 150 eV screening cutoff): 8 s on 16 vCPUs (AMD EPYC).", "Our DFT code, DD-RSH-CAM single point (5 atoms, 144 k-points): 21 s on 16 vCPUs (AMD EPYC).", "Our DFT code, r²SCAN single point, 2 runs (5 atoms): 5 s (81 k-points) and 7 s (375 k-points) on 4 vCPUs (AMD EPYC).", "Our DFT code, r²SCAN single point with band energies, 4 runs (5 atoms): from 4 s (81 k-points, bands at 12 k-points) to 7 s (81 k-points, bands at 68 k-points) on 4 vCPUs (AMD EPYC), summing to 23 s.", "Our DFT code, HSE06 single point (5 atoms, 144 k-points): 18 s on 16 vCPUs (AMD EPYC).", "Our DFT code, r²SCAN DFPT Γ-point phonons, permittivity and Born charges with their ground state (5 atoms, 144 k-points, further k-points of its own for the field's response): 20 s on 16 vCPUs (AMD EPYC).", "pydefect, finite-size charge corrections, 36 runs: 2 to 3 s each on 4 vCPUs, summing to 83 s.", "Its runs, timed or not, include those on the perfect crystal, and the semilocal search for the defect's structures."]}}